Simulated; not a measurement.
{"formula": "Ag2SnTe2S", "space_group": "Cmc2_1", "property": "piezoelectric response", "method": {"name": "r²SCAN+rVV10, from the Berry phases and stresses of strained cells, the Born charges and the vibrations at Γ, at 0 K, with the response to a field in r²SCAN", "program": "dft", "known_error": "In our tests of r²SCAN on three crystals like wurtzite, d₃₃ was 2 to 20% from the measured one, and a soft crystal's coefficients, or those whose electrons' and atoms' parts largely cancel, can be much further off."}, "notes": ["The coefficients are the independent ones of one domain, in Voigt's notation, with x along a and y in the plane of a and b. e is for a held strain, and d for a free crystal.", "The values leave out spin–orbit coupling.", "The remaining notes are on the crystal's structure and ground state.", "r²SCAN+rVV10 puts Cu's and Ag's filled d levels too high, so such a compound's gap is typically 0.6 to 1.1 eV too narrow, and can close."], "caution": "Some of these results are doubtful; see the notes after them.", "values": {"largest_longitudinal_e_C_per_m2": null, "largest_longitudinal_d_pC_per_N": null, "largest_shear_d_pC_per_N": null, "size_of_hydrostatic_d_pC_per_N": null, "largest_longitudinal_g_mV_m_per_N": null, "largest_thickness_coupling_k2_percent": null, "largest_shear_thickness_coupling_k2_percent": null, "largest_clamped_film_e31f_C_per_m2": null, "largest_harvesting_figure_GPa": null, "e_C_per_m2": null, "d_pC_per_N": null}, "structure": {"cell": {"a": 13.343, "b": 7.507, "c": 7.085}, "sites": [["Ag", "8b", 0.1448, 0.1743, 0], ["Sn", "4a", 0, 0.3425, 0.4975], ["Te", "8b", 0.1694, 0.1762, 0.6142], ["S", "4a", 0, 0.3503, 0.1368]], "relaxed_in": "r²SCAN+rVV10", "starting_structure": "a calculated one from the Alexandria database"}, "ground_state": {"method": "r²SCAN+rVV10", "program": "dft", "energy_above_hull_meV_per_atom": 72, "magnetic_order": "none"}, "notes_on_the_results": {"notes": ["The numbers that follow are only as calculated, and are too unsure to count as results. In r²SCAN+rVV10 the least direct gap is only 0.26 eV, under our limit of 0.3 eV, below which the response to a field may not be converged.", "Piezoelectric stress coefficients, with x along a and y in the plane of a and b: e₁₅ = 0.12, e₂₄ = −0.04, e₃₁ = 0.11, e₃₂ = 0.24 and e₃₃ = 0.05 C/m². Strain coefficients, for a free crystal, as calculated but too unsure to count: d₁₅ = 9.9, d₂₄ = −4.9, d₃₁ = −1.1, d₃₂ = 4.9 and d₃₃ = −1.0 pC/N.", "Elastic constants, with the atoms free and no field: C₁₁ = 58.1, C₁₂ = 41.1, C₁₃ = 35.6, C₂₂ = 63.4, C₂₃ = 33.5, C₃₃ = 77.5, C₄₄ = 8.9, C₅₅ = 12.2 and C₆₆ = 11.6 GPa.", "The longitudinal e is largest in size along (x, y, z) = (0.78, 0.00, 0.63), at +0.14 C/m². Of that, −0.10 comes from the electrons with the atoms held, and +0.24 from the atoms' shifts, to which the vibration at 202 cm⁻¹ (47% Sn, 27% S and 22% Te, by kinetic energy) gives +0.21.", "A plate's most nearly longitudinal thickness vibration has a coupling k² of up to 0.3%, with the plate's normal along (x, y, z) = (0.82, 0.00, 0.57). Along it, the static permittivity with the cell held is 14.2, and the stiffness against stretching is 61 GPa. A shear thickness vibration's k² is up to 1.0%, with the normal along a. Its motion is along (x, y, z) = (0.00, 0.00, 1.00), with an e of 0.12 C/m² in size and a stiffness at zero field of 12.2 GPa. The static permittivity along that normal is 13.3.", "In a film that its substrate holds in the plane, the transverse coefficient e₃₁,f, which is the charge on its faces for a stretch in the plane, is up to 0.21 C/m² in size, with the film's normal along c. With that normal, e₃₁,f is +0.21 C/m² for a stretch along (x, y, z) = (0.00, 1.00, 0.00), against +0.08 for one across that. Of the +0.21, −0.69 comes from the electrons with the atoms held, and +0.90 from the atoms' shifts. The harvesting figure e₃₁,f²/ε is up to 0.3 GPa, with the normal along c, where the film's relative permittivity is 16.1.", "In size, the largest longitudinal d is 3.2 pC/N, along (x, y, z) = (0.84, 0.00, 0.55). The largest voltage coefficient g of a plate with electrodes on its faces, which is d over the free crystal's permittivity, both along its normal, is 25.6 mV m/N, along (x, y, z) = (0.85, 0.00, 0.53). The largest shear coefficient of any cut is 9.9 pC/N in size, with the field along a, and the shear in a plane that contains the field. The hydrostatic coefficient, which is the polarisation that an equal pressure on all sides gives, is 2.9 pC/N in size. For a field along the polar axis, in whichever sense gives the larger result, the least of the three principal strain coefficients is −1.1 pC/N."]}, "run_times": {"this_property": ["r²SCAN+rVV10 finite-difference Γ-point phonons with their ground state (12 atoms, 120 k-points): 5.2 min on 16 vCPUs (AMD EPYC).", "r²SCAN DFPT permittivity and Born charges with their ground state (12 atoms, 120 k-points, further k-points of its own for the field's response): 3.5 min on 16 vCPUs (AMD EPYC).", "r²SCAN+rVV10 single point with Berry-phase polarisation, 7 runs (12 atoms, 252 k-points): 1.8 to 2.5 min each on 16 vCPUs (AMD EPYC), summing to 15 min.", "Together these used 6.3 vCPU-hours."]}}